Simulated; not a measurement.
{"formula": "HfZrTiNi3PdAs4", "space_group": "Pm", "property": "relaxed structure and formation energy", "method": {"name": "r²SCAN", "program": "dft", "known_error": "On compounds other than oxides and halides in our tests, it missed measured formation enthalpies by 0.06 eV per atom and volumes by 1.6% on average. Its competing phases and elements may have used any of our builds. Put on one zero, their energies agreed within 0.13 meV per atom in nine of ten, but about one magnetic run in fifty ended in another state."}, "notes": ["A learned potential took the relaxation's first steps, and DFT finished it. No distortion of lower symmetry was looked for, except any that an order of spins or orbitals brings, so the crystal may be unstable against one.", "The values with spin–orbit coupling rest on a further run, with no atom moved. All the others leave it out.", "The hull is built from a list of measured and predicted phases of these elements, in the same method. Most of those were relaxed by a learned potential and then loosely by DFT, which in a few left the potential's cell as it was.", "In our tests the cohesive energies of 22 transition metals missed by 0.4 eV per atom on average, and a compound carries its elements' errors in proportion.", "The states at the Fermi level are averaged over about 0.1 eV.", "A label such as Ni1 counts that element's sites, in the structure's order.", "The formation energy is relative to hcp Hf, ω-Zr (lower in r²SCAN than its usual form), ω-Ti (lower in r²SCAN than its usual form), ferromagnetic fcc Ni, fcc Pd (ferromagnetic in r²SCAN, unlike the real metal; the moments lower that metal by about 10 meV per Pd atom) and black As (not its usual form).", "Our list of phases has no other structure of this formula, so none was compared."], "structure": {"cell": {"a": 6.336, "b": 3.768, "c": 7.364, "beta": 91.03}, "sites": [["Hf", "1a", 0, 0, 0], ["Zr", "1b", 0.0694, 0.5, 0.373], ["Ti", "1b", 0.5695, 0.5, 0.5004], ["Ni", "1a", 0.3957, 0, 0.2437], ["Ni", "1a", 0.8916, 0, 0.6276], ["Ni", "1b", 0.6864, 0.5, 0.1225], ["Pd", "1b", 0.1663, 0.5, 0.7515], ["As", "1a", 0.3051, 0, 0.5598], ["As", "1a", 0.7654, 0, 0.3136], ["As", "1b", 0.3127, 0.5, 0.0676], ["As", "1b", 0.7556, 0.5, 0.804]], "relaxed_in": "r²SCAN", "before_relaxation": {"source": "a calculated one from the Open Quantum Materials Database", "space_group": "Pm", "cell": {"a": 6.336, "b": 3.792, "c": 7.42, "beta": 90.84}, "sites": [["Hf", "1a", 0, 0, 0], ["Zr", "1b", 0.072, 0.5, 0.3724], ["Ti", "1b", 0.5715, 0.5, 0.4993], ["Ni", "1a", 0.3955, 0, 0.2428], ["Ni", "1a", 0.8914, 0, 0.6281], ["Ni", "1b", 0.6875, 0.5, 0.1228], ["Pd", "1b", 0.1692, 0.5, 0.7512], ["As", "1a", 0.3079, 0, 0.5606], ["As", "1a", 0.7672, 0, 0.314], ["As", "1b", 0.3134, 0.5, 0.066], ["As", "1b", 0.7529, 0.5, 0.8042]]}}, "values": {"formation_energy_eV_per_atom": -0.803, "energy_above_hull_meV_per_atom": 32, "cohesive_energy_eV_per_atom": 5.01, "band_gap_eV": 0.0, "states_at_fermi_level_per_eV_per_atom": 0.14, "unenhanced_sommerfeld_coefficient_mJ_per_K2_per_mol_of_atoms": 0.33, "density_g_per_cm3": 8.5, "volume_Å3_per_atom": 15.98, "magnetic_order": "none", "formation_energy_with_spin_orbit_eV_per_atom": -0.802, "band_gap_with_spin_orbit_eV": 0.0, "states_at_fermi_level_with_spin_orbit_per_eV_per_atom": 0.14, "dimensions_of_bonding": 3, "is_polar": true, "nearest_neighbours_Å": {"Ni–As": 2.34, "Pd–As": 2.49, "Ti–As": 2.51, "Zr–As": 2.72, "Hf–As": 2.77}, "neighbours": {"Hf": "5 As (3 at 2.77 and 2 at 2.82 Å), 4 Ni (1 at 2.82, 2 at 2.89 and 1 at 3.06 Å), 2 Pd at 2.84 Å and 2 Zr at 3.35 Å [1 more As at 3.80 Å]", "Zr": "5 As (2 at 2.72, 1 at 2.75 and 2 at 2.76 Å), 1 Pd at 2.84 Å, 5 Ni (2 at 2.90, 2 at 2.97 and 1 at 3.02 Å), 2 Ti at 3.29 and 3.32 Å and 2 Hf at 3.35 Å", "Ti": "5 As (1 at 2.51, 2 at 2.56 and 2 at 2.65 Å), 5 Ni (2 at 2.87, 1 at 2.89 and 2 at 2.92 Å), 1 Pd at 3.18 Å and 2 Zr at 3.29 and 3.32 Å [1 more As at 3.55 Å]", "Ni1": "4 As (2 at 2.34, 1 at 2.39 and 1 at 2.41 Å), 2 Ni at 2.79 Å, 2 Ti at 2.87 Å, 2 Zr at 2.97 Å and 1 Hf at 3.06 Å", "Ni2": "4 As (1 at 2.43, 2 at 2.45 and 1 at 2.68 Å), 2 Pd at 2.71 Å, 1 Hf at 2.82 Å, 2 Zr at 2.90 Å and 2 Ti at 2.92 Å [NiAs₄ tetrahedron, angles 97 to 117°]", "Ni3": "4 As (2 at 2.39 and 2 at 2.40 Å), 2 Ni at 2.79 Å, 1 Ti at 2.89 Å, 2 Hf at 2.89 Å and 1 Zr at 3.02 Å", "Pd": "4 As (1 at 2.49, 2 at 2.52 and 1 at 2.64 Å), 2 Ni at 2.71 Å, 2 Hf at 2.84 Å, 1 Zr at 2.84 Å and 1 Ti at 3.18 Å [PdAs₄ tetrahedron, angles 97 to 116°]", "As1": "2 Ni at 2.41 and 2.68 Å, 2 Pd at 2.52 Å, 2 Ti at 2.56 Å and 2 Zr at 2.76 Å", "As2": "4 Ni (1 at 2.39, 2 at 2.40 and 1 at 2.43 Å), 2 Ti at 2.65 Å, 2 Zr at 2.72 Å and 1 Hf at 2.77 Å", "As3": "3 Ni (2 at 2.34 and 1 at 2.39 Å), 1 Pd at 2.49 Å, 1 Zr at 2.75 Å and 2 Hf at 2.77 Å", "As4": "3 Ni (1 at 2.39 and 2 at 2.45 Å), 1 Ti at 2.51 Å, 1 Pd at 2.64 Å and 2 Hf at 2.82 Å"}, "shortest_distances_of_other_pairs_Å": {"Hf–Hf": 3.77, "Zr–Zr": 3.77, "Ti–Ti": 3.77, "Pd–Pd": 3.77}, "lowest_mixture_of_other_formulas": [{"formula": "Ti3Ni4As4", "space_group": "Pm", "share_of_atoms": 0.333, "formation_energy_eV_per_atom": -0.76, "structure_is_from": "OQMD"}, {"formula": "Zr2Ni3As3", "space_group": "Pnma", "share_of_atoms": 0.327, "formation_energy_eV_per_atom": -0.861, "structure_is_from": "OQMD"}, {"formula": "Hf3Pd4As4", "space_group": "Pm", "share_of_atoms": 0.191, "formation_energy_eV_per_atom": -0.847, "structure_is_from": "OQMD"}, {"formula": "Hf3Ni3As4", "space_group": "I-43d", "share_of_atoms": 0.096, "formation_energy_eV_per_atom": -0.851, "structure_is_from": "Alexandria"}, {"formula": "HfPd3", "space_group": "P6_3/mmc", "share_of_atoms": 0.029, "formation_energy_eV_per_atom": -0.881, "structure_is_from": "the Materials Project"}, {"formula": "HfZr3As4", "space_group": "P3m1", "share_of_atoms": 0.024, "formation_energy_eV_per_atom": -1.288, "structure_is_from": "OQMD"}], "energy_above_that_mixture_meV_per_atom": 32}, "notes_on_the_results": {"notes": ["Through its 5 As, Hf shares edges with 2 Hf, 2 Zr, 4 Ni and 2 Pd, and corners with 4 Ti and 8 Ni. Through its 5 As, Zr shares edges with 2 Hf, 2 Zr, 2 Ti, 5 Ni and 1 Pd, and corners with 4 Ti, 5 Ni and 3 Pd. Through its 5 As, Ti shares edges with 2 Zr, 2 Ti, 5 Ni and 1 Pd, and corners with 4 Hf, 4 Zr, 5 Ni and 3 Pd. Through its 4 As, Ni1 shares edges with 1 Hf, 2 Zr, 2 Ti and 2 Ni, and corners with 3 Hf, 2 Zr, 4 Ni (Ni–As–Ni 107 to 121°) and 4 Pd. Through its 4 As, Ni2 shares edges with 1 Hf, 2 Zr, 2 Ti and 2 Pd, and corners with 3 Hf, 2 Ti and 8 Ni (Ni–As–Ni 100 to 128°). Through its 4 As, Ni3 shares edges with 2 Hf, 1 Zr, 1 Ti and 2 Ni, and corners with 2 Hf, 3 Zr, 3 Ti, 6 Ni (Ni–As–Ni 104 to 128°) and 2 Pd. Through its 4 As, Pd shares edges with 2 Hf, 1 Zr, 1 Ti and 2 Ni, and corners with 3 Zr, 3 Ti, 6 Ni and 2 Pd (Pd–As–Pd 97°).", "No lower state came from starting with parallel or opposed spins.", "It has no gap, as the valence and conduction bands overlap, by at least 0.30 eV.", "With spin–orbit coupling it has no gap, as the valence and conduction bands overlap by at least 0.27 eV. Without it there is none, as they overlap by at least 0.30 eV. The two overlaps come from different k-points, so a change in them needn't all be the coupling's."]}, "run_times": {"relaxation_and_ground_state": ["The learned potential PET-OMat, first guess at the structure, which DFT may not use (11 atoms): 9 s on 4 vCPUs (Intel Xeon).", "r²SCAN single point, 4 runs (11 atoms): from 22 s (180 k-points, light settings) to 45 s (192 k-points, light settings) on 4 vCPUs (Intel Xeon), summing to 2.3 min.", "r²SCAN single point, 8 runs: from 20 s (11 atoms, 192 k-points, spin-polarised, light settings) to 54 s (22 atoms, 112 k-points, spin-polarised, light settings) on 16 vCPUs (Intel Xeon), summing to 4.4 min.", "r²SCAN relaxation (11 atoms, 216 k-points, 6 steps): 25 s on 16 vCPUs (Intel Xeon).", "r²SCAN single point with band energies, 3 runs (11 atoms, 252 k-points): from 17 s (bands at 35 k-points) to 85 s (bands at 1,165 k-points) on 16 vCPUs (Intel Xeon), summing to 2.7 min.", "r²SCAN single point with band energies (11 atoms, 252 k-points, bands at 10 k-points): 34 s on 4 vCPUs (Intel Xeon).", "r²SCAN single point with density of states (11 atoms, 96 k-points, 768-point k-mesh for the density of states): 18 s on 16 vCPUs (Intel Xeon).", "r²SCAN+SOC single point with density of states (11 atoms, 96 k-points, 768-point k-mesh for the density of states): 79 s on 16 vCPUs (Intel Xeon).", "r²SCAN+SOC single point with band energies (11 atoms, 96 k-points, bands at 15 k-points): 27 s on 16 vCPUs (Intel Xeon).", "Together these used 2.8 vCPU-hours."]}}